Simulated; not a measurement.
{"formula": "YBO2Se", "space_group": "Cmc2_1", "property": "vacancy", "of": {"defect": "Se vacancy", "charge": 0}, "method": {"name": "r²SCAN supercell, relaxed in a fixed cell", "program": "dft", "known_error": "In 25 pure metals the vacancy's energy was 0.3 eV from the measured one on average and up to 1.1 eV off, and five vacancies other than O's in compounds with a gap were 0.2 to 1.1 eV too low; no alloy or metallic compound was checked, and of magnetic compounds only two oxides, whose O vacancies were 0.3 and 0.9 eV too high."}, "notes": ["It is in a supercell of 60 atoms that repeats every 10.1 Å.", "In the compound the chemical potential of Se is at most its element's, and wherever it is lower, the vacancy costs less by as much.", "Only the neutral defect was calculated, though in a crystal with a gap a charged one may cost less.", "The remaining notes are on the crystal's structure and ground state.", "The gap in r²SCAN is typically 20 to 30% too narrow, by our tests."], "values": {"formation_energy_with_its_atom_put_in_its_element_eV": 4.95, "the_same_with_no_atom_moved_eV": 4.99, "element_as": "trigonal Se (space group P3_121)", "change_of_net_moment_muB": 0.0}, "structure": {"cell": {"a": 5.635, "b": 16.49, "c": 4.18}, "sites": [["Y", "4a", 0, 0.1805, 0], ["B", "4a", 0, 0.0403, 0.4118], ["O", "4a", 0, 0.0315, 0.0808], ["O", "4a", 0, 0.116, 0.5155], ["Se", "4a", 0, 0.31, 0.5076]], "relaxed_in": "r²SCAN", "starting_structure": "a calculated one from the Open Quantum Materials Database"}, "ground_state": {"method": "r²SCAN", "program": "dft", "energy_above_hull_meV_per_atom": 0, "magnetic_order": "none"}, "notes_on_the_results": {"notes": ["Relaxing moves the nearest atoms: 4 Y by 0.03 Å inwards on average; 1 O by under 0.01 Å.", "The crystal's gap in r²SCAN is 2.77 eV, and the vacancy leaves 2.0 electrons in it, about 2.0 eV above the valence band.", "A learned potential (PET-OMat) gave DFT its first guess, and found no other low minimum by pushing the atoms around this vacancy."]}, "run_times": {"this_property": ["The learned potential PET-OMat, relaxations of a supercell with a vacancy (59 atoms, 1 defect position): 98 s on 16 vCPUs (AMD EPYC).", "r²SCAN relaxation in a fixed cell, 2 runs (8 k-points): 30 s (59 atoms, 6 steps) and 33 s (60 atoms, 5 steps) on 16 vCPUs (AMD EPYC).", "r²SCAN single point, 4 runs (59 atoms): from 16 s (8 k-points) to 2.7 min (8 k-points, spin-polarised) on 16 vCPUs (AMD EPYC), summing to 5.9 min.", "r²SCAN single point, 2 runs (10 atoms): 11 s (48 k-points) and 15 s (108 k-points) on 4 vCPUs (AMD EPYC).", "Together these used 2.3 vCPU-hours.", "Its runs, timed or not, include those on the perfect crystal, but not any shared ones behind its element's energy."]}}